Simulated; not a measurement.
{"formula": "Ba2RhAuAs2", "space_group": "P-6m2", "property": "magnetic moments under pressure", "method": {"name": "r²SCAN+rVV10, from cells of slightly less and more volume with the shape and atoms relaxed, at 0 K", "program": "dft", "known_error": "In our tests of r²SCAN on three strongly magnetic metals, the net moment's fall with pressure was within 12% of the measured one in two of them, but three times too small in YFe₂, and in 29 crystals whose d ln m/d ln V was 1 or more, another meta-GGA found no magnetic order in half, and typically differed by a factor of two in the rest."}, "notes": ["The values leave out spin–orbit coupling.", "The remaining notes are on the crystal's structure and ground state.", "The magnetic orders were compared without spin–orbit coupling, which is strong on Rh, and can change which is lowest."], "caution": "The crystal's structure or ground state is in some doubt; see the notes after the results.", "structure": {"cell": {"a": 4.367, "c": 9.465}, "sites": [["Ba", "2g", 0, 0, 0.2419], ["Rh", "1c", "1/3", "2/3", 0], ["Au", "1f", "2/3", "1/3", 0.5], ["As", "1d", "1/3", "2/3", 0.5], ["As", "1e", "2/3", "1/3", 0]], "relaxed_in": "r²SCAN+rVV10", "starting_structure": "a calculated one from the Open Quantum Materials Database"}, "values": {"log_moment_slope_with_log_volume": 0.47, "hydrostatic_bulk_modulus_GPa": 66.4}, "ground_state": {"method": "r²SCAN+rVV10", "program": "dft", "energy_above_hull_meV_per_atom": 93, "magnetic_order": "antiferromagnetic", "kind_of_order_is_decided_in_this_method": false}, "notes_on_the_results": {"notes": ["With 2% less and more volume (steps of 0.02 in ln V), and the shape and atoms relaxed, in the same magnetic order, the pressure changes by +1.39 and −1.27 GPa, which is a bulk modulus of 66.4 GPa. Each 1% of volume changes a by 0.24% and c by 0.52%.", "The integral of the spin density's size, which is 0.09 μB per atom, changes by −0.99% when squeezed and by +0.91% when stretched, so d ln m/d ln V is 0.47.", "The remaining notes are on the crystal's structure and ground state.", "The magnetic order is undecided, since the lowest states are too close to rank with confidence. DFT often gives a metal weak moments that the real one lacks, so this one's may not be real."]}, "run_times": {"this_property": ["r²SCAN+rVV10 relaxation in a fixed cell, 5 runs (12 atoms, 363 k-points, spin-polarised): from 31 s (1 step) to 59 s (3 steps) on 16 vCPUs (Intel Xeon), summing to 4.0 min."]}}